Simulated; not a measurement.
{"material": "amorphous Zn₅₅Sn₃₃W₁₂ oxide", "family": "amorphous oxide semiconductors", "design": {"base": "Zn", "second": "Sn", "second_percent": 33, "third": "W", "third_percent": 12, "fourth": null, "fourth_percent": 0}, "nominal_atomic_percent": {"O": 61.09, "Sn": 12.84, "W": 4.67, "Zn": 21.4}, "method": "One cell of this glass, which learned potentials quenched from the melt and DFT then relaxed. One cell's values scatter about the glass's. Springs kept the hot anions from pairing. So fast a quench leaves more disorder than a real glass has, and the composition may really crystallise or unmix. VASP then calculated the cells in r²SCAN+rVV10 at one k-point, without spin. A cell counts as relaxed if no force is over 0.15 eV/Å. A learned potential proposes how the ions follow a strain or a field, and directions in which it slides are pinned. That can leave one cell's modulus a fifth too high. The moduli are Voigt's averages, an upper bound. Neighbours are counted within 1.32 times the cation's usual distance to its three nearest anions, and their means are over the cations. The mean bond length averages each kind of bond's median. The formation energy is from the elements' crystals and molecules, whose runs had their own cutoff and k-meshes, with no correction. The electrons' responses are plain r²SCAN's. ε∞ is from our DFT code, by perturbation theory on a 3×3×3 mesh, with the cells as VASP had relaxed them. The ions' part of κ is VASP's, with Born charges from a finite field at one k-point. The spectrum is VASP's, of independent electrons on a 3×3×3 mesh, with the empty bands raised by HSE06's shift. Tauc's line is fitted where α is 30,000 to 200,000 per cm, and no gap is given where it ends well below the cells' lowest transitions. The index is at 633 nm, from our DFT code's ε∞, with that spectrum's dispersion.", "check_against_measurements": {"summary": "Against measurements on dense films and bulk glasses of oxides and oxynitrides, this method's mean error, and its root-mean-square error in a change, were: density 1% low and 5% (45 cases); Young's modulus 18% low and 21% (29 cases); index 1% high and 3% (34 cases); dielectric constant κ 3% low and 37% (76 cases); Tauc gap 13% low and 23% (31 cases, and 1 with no value). Over amorphous materials of all sorts, they were 1% high and 2% for 50 bond lengths, and 1% high and 13% for 53 coordination numbers. No formation energy or thermal conductivity was compared. Those cases had ε∞ from VASP's finite field at one k-point, so the index and κ with our DFT code's ε∞ haven't been compared with measurements.", "properties": {"density": {"bar": "met", "least_change_taken_as_resolved": "12%"}, "Young's modulus": {"bar": "missed, with an error in a change of 21% (23% among films), against a bar of 11% and 64% for predicting no change", "least_change_taken_as_resolved": "26%"}, "refractive index": {"bar": "missed, with an error in a change of 4.1% among films, against a bar of 3.5% and 19% for predicting no change", "least_change_taken_as_resolved": "7%"}, "dielectric constant κ": {"bar": "missed, with an error in a change of 37% (45% among films), against a bar of 15% and 90% for predicting no change", "least_change_taken_as_resolved": "57%"}, "mean bond length": {"bar": "missed, with an error in a change of 2.7% among films, against a bar of 2% and 22% for predicting no change", "least_change_taken_as_resolved": "4%"}, "mean coordination number": {"bar": "missed, with an error in a change of 13% (15% among films), against a bar of 10% and 69% for predicting no change", "least_change_taken_as_resolved": "17%"}}}, "atoms_in_the_cell": {"O": 59, "Sn": 13, "W": 4, "Zn": 21}, "density_g_per_cm3": 6.396, "youngs_modulus_gpa": 110.853, "mean_coordination": 5.237, "mean_bond_length_angstrom": 2.025, "formation_energy_ev_per_atom": -1.779, "static_dielectric_constant": 15.732, "refractive_index": 2.108, "tauc_gap_ev": 3.251, "bulk_modulus_gpa": 109.465, "shear_modulus_gpa": 41.636, "electronic_dielectric_constant": 4.247, "hse06_gap_between_levels_at_gamma_ev": 2.899, "failures": [], "structure_from_the_learned_potential": {"cubic_cell_side_angstrom": 10.616, "positions_angstrom": {"O": [[2.597, 8.854, 9.102], [5.326, 9.195, 6.521], [4.701, 5.997, 6.744], [2.646, 6.215, 8.485], [6.971, 6.308, 10.11], [4.795, 7.357, 0.891], [4.612, 0.881, 9.412], [6.102, 10.614, 4.217], [9.192, 3.243, 6.494], [4.155, 3.724, 8.473], [9.652, 1.75, 8.883], [9.649, 5.198, 2.291], [9.863, 5.539, 4.918], [1.394, 3.69, 10.325], [2.052, 6.626, 3.644], [0.912, 10.2, 4.209], [8.007, 9.103, 10.063], [8.902, 4.532, 9.989], [6.289, 1.901, 1.946], [6.91, 1.626, 10.034], [10.439, 7.976, 6.013], [7.989, 8.65, 4.985], [6.906, 3.786, 7.96], [8.528, 0.725, 5.192], [8.381, 10.262, 2.645], [3.238, 0.503, 7.174], [5.941, 1.502, 6.591], [1.921, 5.717, 6.079], [5.369, 7.749, 3.818], [4.549, 3.273, 0.638], [10.156, 10.17, 0.057], [0.204, 8.637, 8.672], [6.999, 4.879, 2.196], [3.726, 3.815, 5.744], [1.718, 0.788, 9.507], [3.66, 0.986, 1.362], [6.297, 2.948, 4.311], [1.877, 9.556, 1.039], [1.572, 4.451, 2.308], [10.187, 6.697, 0.229], [8.239, 10.308, 7.643], [5.819, 10.047, 0.902], [0.608, 0.715, 6.663], [8.889, 2.76, 3.217], [7.681, 7.681, 1.691], [2.244, 8.787, 6.221], [4.374, 5.41, 3.381], [3.134, 0.777, 4.617], [3.62, 3.002, 3.137], [1.242, 1.725, 2.051], [7.791, 7.153, 7.508], [10.43, 8.069, 2.766], [1.657, 3.649, 7.568], [2.383, 6.809, 1.04], [1.055, 3.41, 4.734], [10.459, 5.793, 7.844], [5.172, 8.292, 9.078], [7.278, 5.509, 5.194], [3.271, 9.128, 3.273]], "Sn": [[3.741, 7.279, 2.54], [2.263, 0.134, 2.689], [5.432, 3.739, 2.489], [8.705, 6.929, 5.708], [1.186, 7.324, 7.43], [0.642, 6.386, 1.948], [2.583, 3.033, 1.184], [2.586, 4.575, 4.138], [8.318, 5.782, 0.903], [0.187, 4.38, 6.296], [6.946, 10.38, 6.128], [6.404, 8.145, 0.071], [7.549, 1.343, 3.451]], "W": [[5.334, 1.073, 0.466], [3.314, 4.76, 7.353], [2.049, 10.607, 5.986], [1.21, 9.811, 10.006]], "Zn": [[7.659, 5.449, 8.549], [4.597, 9.362, 4.678], [5.758, 7.474, 7.449], [4.662, 2.051, 5.136], [0.168, 5.142, 9.731], [9.261, 8.94, 1.338], [7.023, 8.736, 3.234], [8.399, 4.592, 3.71], [9.568, 9.885, 4.199], [8.491, 0.336, 9.664], [5.577, 2.328, 8.309], [8.891, 8.567, 8.416], [9.383, 1.349, 6.935], [0.854, 2.439, 8.958], [3.437, 7.282, 10.029], [7.268, 3.551, 6.058], [0.111, 3.031, 3.024], [8.207, 2.95, 9.23], [4.233, 9.844, 8.329], [0.972, 8.078, 4.385], [5.499, 6.119, 4.893]]}}, "structure_relaxed_by_dft": {"cubic_cell_side_angstrom": 10.606, "positions_angstrom": {"O": [[2.598, 8.843, 9.071], [5.317, 9.192, 6.513], [4.692, 5.992, 6.733], [2.629, 6.203, 8.485], [6.963, 6.305, 10.095], [4.787, 7.367, 0.895], [4.625, 0.883, 9.394], [6.098, 10.595, 4.201], [9.179, 3.248, 6.468], [4.161, 3.733, 8.484], [9.636, 1.765, 8.871], [9.637, 5.2, 2.296], [9.869, 5.547, 4.909], [1.414, 3.694, 10.306], [2.046, 6.614, 3.649], [0.913, 10.207, 4.217], [8.007, 9.094, 10.065], [8.901, 4.53, 9.993], [6.291, 1.899, 1.945], [6.92, 1.62, 10.049], [10.427, 7.978, 6.019], [7.984, 8.647, 4.968], [6.902, 3.784, 7.96], [8.518, 0.728, 5.18], [8.384, 10.257, 2.626], [3.251, 0.527, 7.142], [5.951, 1.513, 6.576], [1.924, 5.715, 6.077], [5.36, 7.738, 3.818], [4.552, 3.258, 0.637], [10.158, 10.192, 0.064], [0.201, 8.635, 8.679], [6.989, 4.867, 2.184], [3.716, 3.808, 5.739], [1.732, 0.793, 9.501], [3.656, 0.971, 1.357], [6.287, 2.949, 4.303], [1.88, 9.518, 1.042], [1.567, 4.437, 2.309], [10.174, 6.712, 0.238], [8.22, 10.297, 7.638], [5.813, 10.029, 0.914], [0.594, 0.705, 6.684], [8.873, 2.765, 3.194], [7.671, 7.668, 1.694], [2.244, 8.786, 6.216], [4.366, 5.396, 3.371], [3.133, 0.775, 4.591], [3.61, 2.992, 3.13], [1.231, 1.713, 2.041], [7.78, 7.147, 7.493], [10.428, 8.075, 2.773], [1.659, 3.643, 7.559], [2.386, 6.773, 1.04], [1.052, 3.395, 4.738], [10.446, 5.796, 7.84], [5.177, 8.29, 9.068], [7.277, 5.499, 5.19], [3.252, 9.101, 3.27]], "Sn": [[3.739, 7.263, 2.542], [2.264, 0.127, 2.678], [5.426, 3.728, 2.493], [8.695, 6.929, 5.697], [1.191, 7.333, 7.433], [0.642, 6.379, 1.957], [2.576, 3.016, 1.182], [2.577, 4.566, 4.14], [8.305, 5.777, 0.905], [0.185, 4.382, 6.294], [6.938, 10.37, 6.117], [6.398, 8.14, 0.073], [7.548, 1.338, 3.442]], "W": [[5.338, 1.072, 0.47], [3.31, 4.758, 7.354], [2.036, 0.004, 5.972], [1.212, 9.801, 9.995]], "Zn": [[7.659, 5.448, 8.531], [4.576, 9.356, 4.675], [5.748, 7.465, 7.438], [4.643, 2.046, 5.132], [0.177, 5.142, 9.72], [9.261, 8.926, 1.316], [7.002, 8.739, 3.221], [8.391, 4.592, 3.714], [9.565, 9.854, 4.189], [8.49, 0.335, 9.657], [5.56, 2.331, 8.295], [8.877, 8.557, 8.409], [9.366, 1.35, 6.926], [0.849, 2.436, 8.945], [3.437, 7.278, 10.02], [7.25, 3.534, 6.054], [0.108, 3.013, 3.026], [8.182, 2.951, 9.255], [4.23, 9.84, 8.306], [0.986, 8.068, 4.405], [5.494, 6.104, 4.887]]}}, "run_times": ["r²SCAN response to a field in our DFT code, 4 runs (97 to 103 atoms): 29 to 32 s each on one H100."]}